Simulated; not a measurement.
{"formula": "Sc3Zr13", "space_group": "Amm2", "property": "electric field gradients and quadrupole couplings", "method": {"name": "r²SCAN", "program": "dft", "known_error": "In our tests on 74 crystals, 83 quadrupole couplings of various elements lay typically 10% from the measured ones, and within 25% four times in five, though small ones can be far off."}, "notes": ["The gradients are for atoms at rest. Vzz is the tensor's principal value of largest size. A coupling is the size of eQVzz/h, for the isotope's tabulated quadrupole moment Q (Stone, IAEA, INDC(NDS)-0833, 2021). A site's number counts its element's sites in the structure's order."], "caution": "Some of these results are doubtful; see the notes after them.", "structure": {"cell": {"a": 6.509, "b": 10.275, "c": 11.289}, "sites": [["Sc", "2a", 0, 0, 0], ["Sc", "4c", 0.2496, 0, 0.2488], ["Zr", "2a", 0, 0, 0.5011], ["Zr", "2b", 0.5, 0, 0.5015], ["Zr", "2b", 0.5, 0, 0.9974], ["Zr", "4c", 0.2502, 0, 0.7509], ["Zr", "4d", 0, 0.2503, 0.334], ["Zr", "4e", 0.5, 0.2492, 0.3348], ["Zr", "8f", 0.2516, 0.2492, 0.5834]], "relaxed_in": "r²SCAN", "starting_structure": "a calculated one from the Alexandria database"}, "values": {"sites": {"Sc1": {"Vzz_1e21_V_per_m2": 1.53, "asymmetry": 0.72, "Vzz_axis": "along b", "isotope": "45Sc", "quadrupole_coupling_size_MHz": 8.14, "highest_NQR_line_MHz": 1.65}, "Sc2": {"Vzz_1e21_V_per_m2": 1.46, "asymmetry": 0.89, "Vzz_axis": "along b", "isotope": "45Sc", "quadrupole_coupling_size_MHz": 7.78, "highest_NQR_line_MHz": 1.52}, "Zr1": {"Vzz_1e21_V_per_m2": 4.79, "asymmetry": 0.48, "isotope": "91Zr", "quadrupole_coupling_size_MHz": 20.4, "highest_NQR_line_MHz": 5.86}, "Zr2": {"Vzz_1e21_V_per_m2": 4.68, "asymmetry": 0.46, "isotope": "91Zr", "quadrupole_coupling_size_MHz": 19.9, "highest_NQR_line_MHz": 5.75}, "Zr3": {"Vzz_1e21_V_per_m2": 3.32, "asymmetry": 0.57, "isotope": "91Zr", "quadrupole_coupling_size_MHz": 14.1, "highest_NQR_line_MHz": 4.01}, "Zr4": {"Vzz_1e21_V_per_m2": 5.08, "asymmetry": 0.4, "isotope": "91Zr", "quadrupole_coupling_size_MHz": 21.6, "highest_NQR_line_MHz": 6.29}, "Zr5": {"Vzz_1e21_V_per_m2": 6.54, "asymmetry": 0.07, "isotope": "91Zr", "quadrupole_coupling_size_MHz": 27.8, "highest_NQR_line_MHz": 8.34}, "Zr6": {"Vzz_1e21_V_per_m2": 6.24, "asymmetry": 0.01, "isotope": "91Zr", "quadrupole_coupling_size_MHz": 26.5, "highest_NQR_line_MHz": 7.96}, "Zr7": {"Vzz_1e21_V_per_m2": 6.02, "asymmetry": 0.09, "isotope": "91Zr", "quadrupole_coupling_size_MHz": 25.6, "highest_NQR_line_MHz": 7.68}}}, "ground_state": {"method": "r²SCAN", "program": "dft", "energy_above_hull_meV_per_atom": 21, "magnetic_order": "none"}, "notes_on_the_results": {"notes": ["At Zr1, Zr2, Zr3, Zr4, Zr5, Zr6 and Zr7, a coarser mesh of k-points may change the gradient by up to a quarter, or by 0.04 × 10²¹ V/m² where it is small.", "Where the asymmetry is near 1, Vzz's sign and axis say little."]}, "run_times": {"this_property": ["r²SCAN single point with electric field gradients, 2 runs (16 atoms): 23 s (250 k-points) and 39 s (490 k-points) on 16 vCPUs (AMD EPYC)."]}}